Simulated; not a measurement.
{"material": "amorphous Dy₀.₆Hf₀.₄O₁.₇ on SiGe₃", "family": "amorphous insulators on silicon, germanium and other cubic channels", "design": {"channel": "SiGe3", "host": "Dy", "guest": "Hf", "share": 0.4, "nitrogen": 0}, "what": "one periodic stack of amorphous Dy₀.₆Hf₀.₄O₁.₇ and SiGe₃(001), with two interfaces", "formula": "Dy26Hf17Ge64O89Si24", "method": "A stack is periodic, with two abrupt interfaces on SiGe₃(001), and has no native oxide, interlayer, hydrogen or fixed charge. The insulator has just enough extra anions to take the electrons of the faces' cut bonds. The channel is an unstrained, ordered cell of eight atoms, and not a random alloy. The insulator was melted and quenched between the faces by the learned potential PET-MAD, with every mass set to 25 u, under restraints that keep the channel whole, its back bonds free of anions, the anions apart and the film unpolarised. Then r²SCAN relaxed it for up to about eight steps at one k-point, with the channel's inner planes held, and lined up the two sides by the potentials at their atoms. The insulator's edges are medians over 6 cells of the glass alone, which PET-MAD quenched and r²SCAN relaxed. They are from PBE0 with 1/ε∞ of exact exchange, in one snapshot of PET-MAD's zero-point and 300 K vibrations. The channel's edges are HSE06's at r²SCAN's lattice, with the valence edge raised as spin–orbit coupling raises r²SCAN's. The code is our DFT code, but for the channel's lattice and spin–orbit shift and the glass's ε∞, which are VASP's.", "check_against_measurements": {"summary": "This method failed its check, against internal photoemission from one group on 12 channels and photoemission from seven groups on silicon. Between channels, a change in the insulator's conduction edge over the channel's valence edge was 0.68 eV off (root mean square), where 0.5 was allowed and predicting no change gives 0.70. A change of insulator was 0.69 eV off for electrons, against 0.64, and 0.87 for holes, against 0.92. Without silica, both were about twice as far off as predicting no change. Against internal photoemission, the conduction edges of insulators other than silica lay 0.5 eV too low on silicon, on average, and 0.5 eV too high on germanium. Barriers for holes were 0.7 eV too high on average, and Al₂O₃'s and HfO₂'s on silicon 0.9 to 2.3 eV too high. Nine of the alloy channels weren't compared, SiGe among them. The channel's gap, which the barrier for electrons subtracts, is unchecked, as are the density, the permittivity and the bonds.", "properties": {}}, "known_limit": "Where our DFT code holds a lanthanide's 4f shell in the core, it uses pslibrary's PAW files with an added f projector. That projector was set by agreement with VASP, so a repeat in VASP isn't wholly independent.", "caveats": ["The potential feels no long-range field, and it sets where the ions near the interface end up, and so the interface's dipole. Melting eight pairs again in r²SCAN moved their mean barriers by up to 0.7 eV, and the standard errors leave that out.", "A stack has a gap if r²SCAN gives it over 0.3 eV at its one k-point. The others are averaged in, and the mean is unsound if they are the majority.", "The learned potential treated Dy as Y. DFT has Dy with its 4f shell in the core, so the edges leave out any 4f levels.", "By our own rule, a cell is partly crystallised if its cations' strongest Bragg peak is over half a perfect crystal's. Glassy ones have 0.15 to 0.4 of it, and some lie between.", "The hybrid's gaps of these glasses can miss those of real films by about 2 eV either way. Silica's is 9.9 eV against a measured 8.9 (Afanas'ev and Stesmans, 2000)."], "this_stack": {"electron_barrier_ev": 2.526, "hole_barrier_ev": 2.718, "r2scan_gap_at_one_k_point_ev": 0.044}, "mean_of_all_stacks": {"electron_barrier_ev": 2.362, "hole_barrier_ev": 2.882, "percent_with_a_gap": 70.0}, "partly_crystallised": false, "strongest_bragg_peak_of_the_cations": 0.204, "mean_atom_of_the_channel_faces": {"bonds_to_insulator_anions": 1.938, "bonds_to_insulator_cations": 0.0, "bonds_along_the_face": 0.125, "share_with_under_four_bonds": 0.0}, "largest_force_left_ev_angstrom": 0.136, "quench_ps": 13.8, "structure_from_learned_potential": {"lattice_angstrom": [[11.229, 0.0, 0.0], [0.0, 11.229, 0.0], [0.0, 0.0, 30.872]], "sites_fractional": [["Ge", 0.0119, 0.9803, 0.4494], ["Ge", 0.2769, 0.2665, 0.4499], ["Ge", 0.0664, 0.5398, 0.4526], ["Ge", 0.2135, 0.717, 0.4441], ["Ge", 0.5176, 0.016, 0.451], ["Ge", 0.7322, 0.2334, 0.4541], ["Ge", 0.4894, 0.4867, 0.4551], ["Ge", 0.7595, 0.7867, 0.457], ["Ge", 0.3786, 0.1229, 0.4052], ["Ge", 0.3779, 0.6206, 0.4071], ["Ge", 0.8806, 0.1246, 0.4104], ["Ge", 0.8734, 0.6188, 0.4183], ["Si", 0.1354, 0.3808, 0.4063], ["Si", 0.1304, 0.8693, 0.4002], ["Si", 0.6268, 0.3758, 0.4087], ["Si", 0.6296, 0.8828, 0.4054], ["Si", 0.2522, 0.0004, 0.362], ["Si", 0.2539, 0.5005, 0.3616], ["Si", 0.7555, 0.0039, 0.3634], ["Si", 0.7521, 0.5001, 0.3669], ["Ge", 0.003, 0.2543, 0.3652], ["Ge", 0.9908, 0.7439, 0.3641], ["Ge", 0.504, 0.2538, 0.3629], ["Ge", 0.5029, 0.753, 0.3644], ["Ge", 0.1264, 0.1236, 0.3183], ["Ge", 0.3736, 0.3764, 0.3183], ["Ge", 0.1264, 0.6236, 0.3183], ["Ge", 0.3736, 0.8764, 0.3183], ["Ge", 0.6264, 0.1236, 0.3183], ["Ge", 0.8736, 0.3764, 0.3183], ["Ge", 0.6264, 0.6236, 0.3183], ["Ge", 0.8736, 0.8764, 0.3183], ["Ge", 0.0014, 0.9986, 0.2718], ["Ge", 0.2486, 0.2514, 0.2718], ["Ge", 0.0014, 0.4986, 0.2718], ["Ge", 0.2486, 0.7514, 0.2718], ["Ge", 0.5014, 0.9986, 0.2718], ["Ge", 0.7486, 0.2514, 0.2718], ["Ge", 0.5014, 0.4986, 0.2718], ["Ge", 0.7486, 0.7514, 0.2718], ["Ge", 0.3736, 0.1236, 0.2263], ["Ge", 0.3736, 0.6236, 0.2263], ["Ge", 0.8736, 0.1236, 0.2263], ["Ge", 0.8736, 0.6236, 0.2263], ["Si", 0.1264, 0.3764, 0.2263], ["Si", 0.1264, 0.8764, 0.2263], ["Si", 0.6264, 0.3764, 0.2263], ["Si", 0.6264, 0.8764, 0.2263], ["Si", 0.2486, 0.9986, 0.1819], ["Si", 0.2486, 0.4986, 0.1819], ["Si", 0.7486, 0.9986, 0.1819], ["Si", 0.7486, 0.4986, 0.1819], ["Ge", 0.0014, 0.2514, 0.1819], ["Ge", 0.0014, 0.7514, 0.1819], ["Ge", 0.5014, 0.2514, 0.1819], ["Ge", 0.5014, 0.7514, 0.1819], ["Ge", 0.1264, 0.1236, 0.1364], ["Ge", 0.3736, 0.3764, 0.1364], ["Ge", 0.1264, 0.6236, 0.1364], ["Ge", 0.3736, 0.8764, 0.1364], ["Ge", 0.6264, 0.1236, 0.1364], ["Ge", 0.8736, 0.3764, 0.1364], ["Ge", 0.6264, 0.6236, 0.1364], ["Ge", 0.8736, 0.8764, 0.1364], ["Ge", 0.0061, 0.9978, 0.084], ["Ge", 0.2561, 0.2459, 0.088], ["Ge", 0.9993, 0.501, 0.0921], ["Ge", 0.2454, 0.7568, 0.0876], ["Ge", 0.4985, 0.0013, 0.0872], ["Ge", 0.748, 0.2525, 0.0879], ["Ge", 0.4964, 0.5014, 0.0854], ["Ge", 0.7449, 0.7554, 0.0888], ["Ge", 0.3513, 0.0969, 0.038], ["Ge", 0.3644, 0.6341, 0.039], ["Ge", 0.8748, 0.129, 0.0392], ["Ge", 0.87, 0.6225, 0.0478], ["Si", 0.1271, 0.3819, 0.0486], ["Si", 0.1362, 0.8748, 0.0335], ["Si", 0.6211, 0.3698, 0.0402], ["Si", 0.629, 0.8804, 0.0401], ["Si", 0.254, 0.9008, 0.9654], ["Si", 0.2112, 0.5218, 0.0015], ["Si", 0.7408, 0.0149, 0.9941], ["Si", 0.7618, 0.4892, 0.0031], ["Ge", 0.9889, 0.2901, 0.9971], ["Ge", 0.0042, 0.7205, 0.9949], ["Ge", 0.513, 0.2098, 0.997], ["Ge", 0.4852, 0.776, 0.9903], ["O", 0.5723, 0.7088, 0.8374], ["O", 0.1714, 0.366, 0.6273], ["O", 0.0333, 0.3501, 0.7145], ["O", 0.949, 0.1038, 0.7265], ["Hf", 0.5871, 0.1541, 0.6641], ["O", 0.2284, 0.828, 0.7443], ["Dy", 0.1301, 0.2076, 0.7584], ["O", 0.1678, 0.1283, 0.6784], ["O", 0.9887, 0.8344, 0.6777], ["O", 0.5184, 0.4877, 0.8919], ["Dy", 0.3855, 0.402, 0.6818], ["O", 0.0144, 0.2816, 0.8107], ["Hf", 0.334, 0.0627, 0.636], ["O", 0.5444, 0.5519, 0.5007], ["O", 0.4538, 0.0544, 0.8365], ["O", 0.8679, 0.3969, 0.9815], ["O", 0.3089, 0.5239, 0.5592], ["O", 0.7674, 0.5883, 0.8777], ["Hf", 0.8445, 0.197, 0.8384], ["Dy", 0.3644, 0.3835, 0.9119], ["O", 0.7894, 0.8218, 0.6012], ["O", 0.938, 0.7197, 0.9402], ["O", 0.1022, 0.4896, 0.5056], ["O", 0.216, 0.1184, 0.5884], ["O", 0.524, 0.3168, 0.8089], ["O", 0.784, 0.3023, 0.788], ["O", 0.3107, 0.5499, 0.8675], ["O", 0.0501, 0.8977, 0.8837], ["Dy", 0.5569, 0.0918, 0.9016], ["O", 0.7316, 0.5728, 0.9624], ["Dy", 0.9083, 0.887, 0.54], ["O", 0.4712, 0.0027, 0.6778], ["Dy", 0.0893, 0.9572, 0.7211], ["O", 0.8216, 0.9543, 0.9556], ["O", 0.2826, 0.4586, 0.9636], ["Dy", 0.8464, 0.9829, 0.6363], ["O", 0.0164, 0.941, 0.6], ["O", 0.9701, 0.703, 0.5471], ["O", 0.8392, 0.0339, 0.8104], ["O", 0.8024, 0.0492, 0.5573], ["O", 0.4197, 0.2198, 0.6449], ["Dy", 0.1768, 0.6414, 0.7531], ["O", 0.6585, 0.5181, 0.7973], ["O", 0.1095, 0.0158, 0.793], ["O", 0.7665, 0.8905, 0.6968], ["O", 0.3327, 0.7851, 0.8644], ["O", 0.7001, 0.7664, 0.7664], ["Hf", 0.1196, 0.8238, 0.6292], ["O", 0.7501, 0.6542, 0.6738], ["Dy", 0.8466, 0.2343, 0.5644], ["Dy", 0.2674, 0.9751, 0.5341], ["Dy", 0.5054, 0.5836, 0.571], ["O", 0.0458, 0.2669, 0.9431], ["O", 0.3763, 0.3801, 0.4695], ["Dy", 0.8668, 0.6377, 0.6031], ["O", 0.414, 0.0021, 0.5836], ["O", 0.7935, 0.293, 0.4999], ["Hf", 0.7596, 0.6672, 0.8194], ["O", 0.5329, 0.2466, 0.7235], ["Dy", 0.6205, 0.8105, 0.653], ["O", 0.6989, 0.5415, 0.5953], ["Dy", 0.5238, 0.657, 0.7599], ["Dy", 0.6003, 0.9085, 0.8195], ["Hf", 0.9826, 0.903, 0.8248], ["Dy", 0.8651, 0.2725, 0.6863], ["Hf", 0.059, 0.3222, 0.8779], ["O", 0.0642, 0.5017, 0.8861], ["O", 0.2477, 0.9082, 0.6654], ["Dy", 0.1519, 0.6978, 0.8848], ["O", 0.4718, 0.2403, 0.9411], ["Hf", 0.2902, 0.4347, 0.8115], ["O", 0.8269, 0.8122, 0.8488], ["Dy", 0.2796, 0.9118, 0.8141], ["Hf", 0.4547, 0.6631, 0.8824], ["Hf", 0.0957, 0.2045, 0.6231], ["Hf", 0.6708, 0.4806, 0.6563], ["Dy", 0.1664, 0.6545, 0.5479], ["O", 0.4809, 0.7533, 0.6985], ["O", 0.9205, 0.1699, 0.6301], ["O", 0.6252, 0.1218, 0.4699], ["O", 0.0924, 0.5866, 0.9805], ["Hf", 0.384, 0.8921, 0.7191], ["O", 0.244, 0.7737, 0.4954], ["O", 0.2359, 0.316, 0.8624], ["O", 0.618, 0.0512, 0.7693], ["O", 0.6863, 0.2022, 0.8692], ["O", 0.1336, 0.4813, 0.791], ["O", 0.008, 0.6105, 0.7115], ["Dy", 0.598, 0.9343, 0.5585], ["O", 0.4987, 0.4852, 0.6343], ["O", 0.8694, 0.3631, 0.8742], ["O", 0.3555, 0.571, 0.7773], ["O", 0.3995, 0.9054, 0.9716], ["O", 0.7395, 0.1253, 0.6972], ["O", 0.6465, 0.0195, 0.6244], ["O", 0.4554, 0.9607, 0.4986], ["O", 0.2022, 0.0193, 0.9436], ["O", 0.0707, 0.987, 0.5016], ["O", 0.3341, 0.0492, 0.7547], ["O", 0.6848, 0.2998, 0.6412], ["Hf", 0.6342, 0.3746, 0.757], ["O", 0.4462, 0.8437, 0.7787], ["Dy", 0.7447, 0.7833, 0.9192], ["O", 0.8974, 0.8714, 0.4614], ["Dy", 0.2052, 0.3575, 0.5469], ["O", 0.0858, 0.6426, 0.622], ["O", 0.7139, 0.8215, 0.5093], ["O", 0.2375, 0.525, 0.6953], ["O", 0.8867, 0.6243, 0.7786], ["O", 0.1089, 0.7669, 0.8165], ["Dy", 0.0146, 0.0325, 0.9308], ["Dy", 0.6648, 0.4069, 0.8608], ["Dy", 0.9014, 0.5225, 0.9232], ["O", 0.3064, 0.2909, 0.7698], ["O", 0.2393, 0.2051, 0.4996], ["O", 0.5398, 0.7695, 0.5896], ["O", 0.5366, 0.7273, 0.9371], ["O", 0.2181, 0.7749, 0.9445], ["O", 0.0345, 0.2683, 0.5631], ["O", 0.6346, 0.1021, 0.9733], ["Dy", 0.9409, 0.4385, 0.7705], ["O", 0.2216, 0.8248, 0.5768], ["O", 0.7702, 0.4216, 0.7152], ["Hf", 0.4629, 0.1574, 0.7805], ["O", 0.9288, 0.8725, 0.7583], ["Hf", 0.0765, 0.4946, 0.6653], ["O", 0.6337, 0.9241, 0.8889], ["Hf", 0.7938, 0.0147, 0.7451], ["Hf", 0.8633, 0.7331, 0.7212], ["O", 0.5475, 0.4901, 0.7155], ["O", 0.9815, 0.1416, 0.8758], ["O", 0.9126, 0.4521, 0.6394]]}, "structure_after_r2scan": {"lattice_angstrom": [[11.229, 0.0, 0.0], [0.0, 11.229, 0.0], [0.0, 0.0, 30.872]], "sites_fractional": [["Ge", 0.0095, 0.9792, 0.4524], ["Ge", 0.2744, 0.2661, 0.4537], ["Ge", 0.0643, 0.5389, 0.4553], ["Ge", 0.212, 0.7164, 0.4469], ["Ge", 0.5148, 0.0127, 0.4541], ["Ge", 0.7259, 0.2294, 0.4595], ["Ge", 0.4861, 0.4823, 0.4571], ["Ge", 0.7586, 0.7868, 0.459], ["Ge", 0.3754, 0.1218, 0.408], ["Ge", 0.3772, 0.6212, 0.4088], ["Ge", 0.8786, 0.1267, 0.4132], ["Ge", 0.8728, 0.6194, 0.4199], ["Si", 0.1351, 0.3808, 0.4086], ["Si", 0.1294, 0.8697, 0.4023], ["Si", 0.6259, 0.372, 0.4109], ["Si", 0.6282, 0.882, 0.4074], ["Si", 0.2511, 0.9994, 0.363], ["Si", 0.2539, 0.4997, 0.363], ["Si", 0.7547, 0.0036, 0.365], ["Si", 0.7509, 0.4989, 0.3681], ["Ge", 0.0027, 0.2544, 0.3663], ["Ge", 0.9904, 0.7441, 0.3654], ["Ge", 0.5023, 0.2516, 0.3644], ["Ge", 0.5027, 0.7522, 0.365], ["Ge", 0.1264, 0.1236, 0.3183], ["Ge", 0.3736, 0.3764, 0.3183], ["Ge", 0.1264, 0.6236, 0.3183], ["Ge", 0.3736, 0.8764, 0.3183], ["Ge", 0.6264, 0.1236, 0.3183], ["Ge", 0.8736, 0.3764, 0.3183], ["Ge", 0.6264, 0.6236, 0.3183], ["Ge", 0.8736, 0.8764, 0.3183], ["Ge", 0.0014, 0.9986, 0.2718], ["Ge", 0.2486, 0.2514, 0.2718], ["Ge", 0.0014, 0.4986, 0.2718], ["Ge", 0.2486, 0.7514, 0.2718], ["Ge", 0.5014, 0.9986, 0.2718], ["Ge", 0.7486, 0.2514, 0.2718], ["Ge", 0.5014, 0.4986, 0.2718], ["Ge", 0.7486, 0.7514, 0.2718], ["Ge", 0.3736, 0.1236, 0.2263], ["Ge", 0.3736, 0.6236, 0.2263], ["Ge", 0.8736, 0.1236, 0.2263], ["Ge", 0.8736, 0.6236, 0.2263], ["Si", 0.1264, 0.3764, 0.2263], ["Si", 0.1264, 0.8764, 0.2263], ["Si", 0.6264, 0.3764, 0.2263], ["Si", 0.6264, 0.8764, 0.2263], ["Si", 0.2486, 0.9986, 0.1819], ["Si", 0.2486, 0.4986, 0.1819], ["Si", 0.7486, 0.9986, 0.1819], ["Si", 0.7486, 0.4986, 0.1819], ["Ge", 0.0014, 0.2514, 0.1819], ["Ge", 0.0014, 0.7514, 0.1819], ["Ge", 0.5014, 0.2514, 0.1819], ["Ge", 0.5014, 0.7514, 0.1819], ["Ge", 0.1264, 0.1236, 0.1364], ["Ge", 0.3736, 0.3764, 0.1364], ["Ge", 0.1264, 0.6236, 0.1364], ["Ge", 0.3736, 0.8764, 0.1364], ["Ge", 0.6264, 0.1236, 0.1364], ["Ge", 0.8736, 0.3764, 0.1364], ["Ge", 0.6264, 0.6236, 0.1364], ["Ge", 0.8736, 0.8764, 0.1364], ["Ge", 0.0027, 0.9987, 0.0861], ["Ge", 0.2528, 0.2457, 0.0895], ["Ge", 0.9998, 0.4996, 0.0932], ["Ge", 0.2453, 0.7549, 0.0899], ["Ge", 0.4985, 0.9993, 0.0882], ["Ge", 0.747, 0.2523, 0.0891], ["Ge", 0.4966, 0.5007, 0.0873], ["Ge", 0.7449, 0.7546, 0.0902], ["Ge", 0.3513, 0.0975, 0.0405], ["Ge", 0.3654, 0.6308, 0.0423], ["Ge", 0.8717, 0.129, 0.0407], ["Ge", 0.8689, 0.6209, 0.0499], ["Si", 0.1248, 0.377, 0.0499], ["Si", 0.1278, 0.8718, 0.0394], ["Si", 0.6182, 0.3686, 0.0421], ["Si", 0.6266, 0.8771, 0.0417], ["Si", 0.2396, 0.8979, 0.973], ["Si", 0.2152, 0.5178, 0.0061], ["Si", 0.7357, 0.0136, 0.9973], ["Si", 0.7594, 0.4891, 0.0068], ["Ge", 0.9837, 0.2891, 0.9992], ["Ge", 0.0039, 0.7164, 0.997], ["Ge", 0.5096, 0.2085, 1.0], ["Ge", 0.4781, 0.7739, 0.9946], ["O", 0.5542, 0.7125, 0.8418], ["O", 0.1589, 0.3531, 0.632], ["O", 0.0161, 0.3428, 0.7176], ["O", 0.9184, 0.0896, 0.7327], ["Hf", 0.5727, 0.1466, 0.6647], ["O", 0.2086, 0.8293, 0.7468], ["Dy", 0.1233, 0.2013, 0.7594], ["O", 0.136, 0.1275, 0.6866], ["O", 0.9843, 0.8158, 0.6818], ["O", 0.5062, 0.4852, 0.8931], ["Dy", 0.3776, 0.3987, 0.6806], ["O", 0.9997, 0.2804, 0.8126], ["Hf", 0.3277, 0.0536, 0.6341], ["O", 0.5382, 0.5474, 0.5034], ["O", 0.4402, 0.0658, 0.8413], ["O", 0.8664, 0.3999, 0.9849], ["O", 0.2995, 0.5145, 0.5656], ["O", 0.7485, 0.5906, 0.8785], ["Hf", 0.8313, 0.195, 0.8369], ["Dy", 0.3538, 0.3806, 0.9133], ["O", 0.7797, 0.8114, 0.603], ["O", 0.9375, 0.7146, 0.9433], ["O", 0.0935, 0.4887, 0.5093], ["O", 0.2009, 0.1051, 0.5911], ["O", 0.5154, 0.3151, 0.8102], ["O", 0.7661, 0.3187, 0.7934], ["O", 0.2935, 0.5493, 0.8733], ["O", 0.0454, 0.9017, 0.885], ["Dy", 0.5491, 0.099, 0.9026], ["O", 0.7249, 0.5755, 0.9675], ["Dy", 0.9014, 0.8904, 0.5421], ["O", 0.4492, 0.0134, 0.6834], ["Dy", 0.0666, 0.955, 0.7231], ["O", 0.815, 0.9517, 0.9588], ["O", 0.2897, 0.4551, 0.969], ["Dy", 0.8252, 0.9766, 0.6378], ["O", 0.003, 0.9377, 0.6055], ["O", 0.9721, 0.7094, 0.5492], ["O", 0.8181, 0.0271, 0.8135], ["O", 0.7882, 0.0446, 0.5658], ["O", 0.4085, 0.215, 0.6428], ["Dy", 0.1625, 0.6403, 0.753], ["O", 0.6357, 0.5287, 0.7978], ["O", 0.0886, 0.0135, 0.7954], ["O", 0.7551, 0.873, 0.6973], ["O", 0.3169, 0.7853, 0.87], ["O", 0.6773, 0.7997, 0.7755], ["Hf", 0.1088, 0.8189, 0.6307], ["O", 0.74, 0.6404, 0.6749], ["Dy", 0.8233, 0.2353, 0.5731], ["Dy", 0.2622, 0.9644, 0.5337], ["Dy", 0.4989, 0.5695, 0.5723], ["O", 0.0354, 0.2552, 0.9461], ["O", 0.3751, 0.3771, 0.4738], ["Dy", 0.8631, 0.6348, 0.6002], ["O", 0.4078, 0.99, 0.5847], ["O", 0.7771, 0.2865, 0.5074], ["Hf", 0.7376, 0.6765, 0.8204], ["O", 0.5145, 0.2483, 0.7232], ["Dy", 0.6097, 0.7904, 0.6545], ["O", 0.7014, 0.5291, 0.5909], ["Dy", 0.4994, 0.6615, 0.7641], ["Dy", 0.5699, 0.912, 0.8241], ["Hf", 0.9669, 0.8999, 0.8267], ["Dy", 0.8507, 0.2473, 0.6939], ["Hf", 0.0414, 0.3202, 0.8795], ["O", 0.0538, 0.4977, 0.893], ["O", 0.2325, 0.91, 0.6673], ["Dy", 0.1381, 0.6985, 0.8883], ["O", 0.4619, 0.2383, 0.9456], ["Hf", 0.2654, 0.4405, 0.8155], ["O", 0.8216, 0.8061, 0.8551], ["Dy", 0.2539, 0.9058, 0.8166], ["Hf", 0.439, 0.6609, 0.886], ["Hf", 0.0816, 0.1911, 0.6262], ["Hf", 0.6872, 0.4644, 0.651], ["Dy", 0.1644, 0.6512, 0.5498], ["O", 0.4673, 0.762, 0.703], ["O", 0.908, 0.1593, 0.636], ["O", 0.62, 0.1173, 0.4754], ["O", 0.0955, 0.5847, 0.989], ["Hf", 0.3642, 0.8981, 0.7223], ["O", 0.242, 0.7723, 0.499], ["O", 0.2196, 0.3176, 0.8659], ["O", 0.5949, 0.0507, 0.773], ["O", 0.679, 0.2055, 0.8715], ["O", 0.11, 0.4903, 0.7959], ["O", 0.9932, 0.5919, 0.7154], ["Dy", 0.5909, 0.9205, 0.5604], ["O", 0.5092, 0.477, 0.6375], ["O", 0.8567, 0.3643, 0.8776], ["O", 0.3318, 0.5818, 0.7844], ["O", 0.3848, 0.9014, 0.9811], ["O", 0.7143, 0.1072, 0.7011], ["O", 0.6248, 0.9981, 0.6291], ["O", 0.4519, 0.9548, 0.5016], ["O", 0.186, 0.0174, 0.9528], ["O", 0.0661, 0.9844, 0.5054], ["O", 0.3117, 0.0526, 0.7601], ["O", 0.6869, 0.2782, 0.6376], ["Hf", 0.6102, 0.3821, 0.7567], ["O", 0.4199, 0.8457, 0.7831], ["Dy", 0.7345, 0.785, 0.9201], ["O", 0.8927, 0.8752, 0.4656], ["Dy", 0.1862, 0.3525, 0.5503], ["O", 0.0748, 0.6341, 0.6248], ["O", 0.7139, 0.8179, 0.5122], ["O", 0.2226, 0.5178, 0.6978], ["O", 0.8545, 0.622, 0.7774], ["O", 0.0953, 0.7645, 0.8202], ["Dy", 0.003, 0.0326, 0.9319], ["Dy", 0.6542, 0.408, 0.8581], ["Dy", 0.8817, 0.521, 0.9225], ["O", 0.2892, 0.2953, 0.7757], ["O", 0.232, 0.207, 0.5038], ["O", 0.5309, 0.7537, 0.5911], ["O", 0.5223, 0.7249, 0.9413], ["O", 0.2039, 0.7739, 0.9508], ["O", 0.0148, 0.2679, 0.5699], ["O", 0.6289, 0.1015, 0.9777], ["Dy", 0.9269, 0.4396, 0.771], ["O", 0.2151, 0.822, 0.5801], ["O", 0.7474, 0.4058, 0.7141], ["Hf", 0.4463, 0.1606, 0.7828], ["O", 0.9136, 0.8591, 0.7615], ["Hf", 0.0633, 0.483, 0.6668], ["O", 0.6207, 0.9261, 0.894], ["Hf", 0.7642, 0.991, 0.749], ["Hf", 0.8588, 0.723, 0.7196], ["O", 0.5072, 0.4934, 0.7239], ["O", 0.9613, 0.1425, 0.8781], ["O", 0.8922, 0.4513, 0.6415]]}, "definitions": "The barrier for holes is the channel's valence edge less the insulator's, and that for electrons is the insulator's conduction edge less the channel's. By our own rule, the glass's valence edge passes over one filled level for every 20 anions, which in oxides usually puts it 0.2 to 0.7 eV under the highest, and with nitrogen can put it further. Its conduction edge passes over up to as many empty levels that are spread over fewer than ten atoms.", "run_times": ["r²SCAN and HSE06 on the channel's crystal in our DFT code (8 atoms): 227 s on 16 vCPUs (AMD EPYC).", "melt, quench and vibrations of the glass with PET-MAD, 6 runs (100 atoms): 856 to 1,541 s each on 4 vCPUs (AMD EPYC, Intel Xeon).", "r²SCAN relaxation of the glass in our DFT code, 6 runs (100 atoms): 119 to 404 s each on 16 vCPUs (AMD EPYC, Intel Xeon).", "levels of the glass in our DFT code, once with HSE06 and twice with dielectric-dependent PBE0, 6 runs (100 atoms): 365 to 754 s each on 16 vCPUs (AMD EPYC).", "melt and quench of the insulator on the channel with PET-MAD, 10 runs (220 atoms): 492 to 1,207 s each on 16 vCPUs (AMD EPYC, Intel Xeon).", "r²SCAN relaxation of the stack in our DFT code, 10 runs (220 atoms): 220 to 451 s each on 16 vCPUs (AMD EPYC)."]}